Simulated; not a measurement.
{"formula": "Sc2O3", "space_group": "Ia-3", "property": "a dopant's or impurity's charge states, levels and formation energy", "of": {"defect": "Re on Sc's site", "site": ["Sc", "8a", 0, 0, 0]}, "series": ["Guests on Sc's site in Sc2O3 (Ia-3)", "Re on Sc's site in different crystals"], "results": {"r²SCAN": {"method": {"name": "r²SCAN supercell at one k-point, searched from several starting structures in PBEsol, corrected for its size, and set against HSE06's band edges, with the energies of the states that are stable or nearly so from a larger supercell of 160 atoms", "program": "VASP 6.6.1 for the supercells and the alignment of the band edges, and our DFT code for the host's permittivities, gap in HSE06 and competing phases, with our own scripts for the search, the relaxations and the size correction", "known_error": "As it's run here, against 33 measured levels of 4d and 5d metals on a site (21 in Si or Ge), this method was 0.18 eV off on average, or 14% of the gap (35% at worst), and mostly too high, where guessing mid-gap is 26% off. Any that it didn't find in the gap (5) count as at its edge. That passed our mark. The tests of the method as it's run here weren't blind: the calculation, and our rules for which values count, were refined after results on those cases had been seen, though nothing was fitted to them. Formation energies were checked only for 8 interstitial 3d metals in Si, and were 0.43 eV (16%) from measured ones on average, and mostly too low.", "formation_energies": "They are VASP's, all lowered by 0.18 eV, which is our DFT code's difference from it on single points at a charge of +1, each with its own elements. That is because VASP's PAW files here are lighter. At a charge of +4 the shifted energy still lies about 0.51 eV above our DFT code's."}, "values": {"host_band_gap_in_HSE06_eV": 5.69, "stable_charges": [4, 3, 2, 1, 0, -1, -2], "transition_levels": [{"charges": "+4/+3", "above_valence_band_eV": 1.13, "below_conduction_band_eV": 4.56}, {"charges": "+3/+2", "above_valence_band_eV": 1.73, "below_conduction_band_eV": 3.97}, {"charges": "+2/+1", "above_valence_band_eV": 2.23, "below_conduction_band_eV": 3.46}, {"charges": "+1/0", "above_valence_band_eV": 4.23, "below_conduction_band_eV": 1.46}, {"charges": "0/-1", "above_valence_band_eV": 5.02, "below_conduction_band_eV": 0.67}, {"charges": "-1/-2", "above_valence_band_eV": 5.13, "below_conduction_band_eV": 0.56}], "formation_energy_with_fermi_level_at_valence_band_top_eV": {"+4": -7.45, "+3": -6.32, "+2": -4.59, "+1": -2.36, "0": 1.87, "-1": 6.89, "-2": 12.02}, "formation_energy_with_fermi_level_in_mid_gap_eV": 0.48, "growth_for_these_energies": {"favours_the_defect": "most", "chemical_potentials_from_elements_at_0_K_eV": {"Re": 0.0, "Sc": -5.96}, "in_equilibrium_with": ["elemental Re", "solid ReO₂ from the Materials Project"]}, "unpaired_electrons": {"+4": 0, "+3": 1, "+2": 2, "+1": 3, "0": 2, "-1": 1, "-2": 0}, "capture_of_a_carrier": {"charge_before": 2, "captures": "electron", "zero_phonon_line_eV": 3.46, "relaxation_energy_eV": 0.89, "mean_phonon_energy_meV": 82, "huang_rhys_factor": 10.9, "classical_barrier_to_nonradiative_capture_eV": 1.85, "emission_peak_if_radiative_eV": 2.57, "emission_width_at_300_K_eV": 0.67}}, "bader_charges": {"method": "Bader's partition of r²SCAN's density in our DFT code, on VASP's structures and spins, in units of e. They are usually much smaller than formal charges.", "by_the_cell's_charge": {"+4": {"guest": 3.14, "atom_that_it_replaces": 2.1, "nearest_neighbours": [{"element": "O", "count": 6, "mean_charge": -1.19, "in_the_perfect_crystal": -1.4}]}, "+3": {"guest": 2.88, "atom_that_it_replaces": 2.1, "nearest_neighbours": [{"element": "O", "count": 6, "mean_charge": -1.24, "in_the_perfect_crystal": -1.4}]}, "+2": {"guest": 2.58, "atom_that_it_replaces": 2.1, "nearest_neighbours": [{"element": "O", "count": 6, "mean_charge": -1.29, "in_the_perfect_crystal": -1.4}]}, "+1": {"guest": 2.24, "atom_that_it_replaces": 2.1, "nearest_neighbours": [{"element": "O", "count": 6, "mean_charge": -1.33, "in_the_perfect_crystal": -1.4}]}, "0": {"guest": 1.79, "atom_that_it_replaces": 2.1, "nearest_neighbours": [{"element": "O", "count": 6, "mean_charge": -1.34, "in_the_perfect_crystal": -1.4}]}, "−1": {"guest": 1.39, "atom_that_it_replaces": 2.1, "nearest_neighbours": [{"element": "O", "count": 6, "mean_charge": -1.35, "in_the_perfect_crystal": -1.4}]}, "−2": {"guest": 1.0, "atom_that_it_replaces": 2.1, "nearest_neighbours": [{"element": "O", "count": 6, "mean_charge": -1.35, "in_the_perfect_crystal": -1.4}]}}}, "second_code": {"method": "Our DFT code repeated the stable states in r²SCAN as single points on VASP's structures and spins, with its own PAW files and its own energies of the elements. It then searched each for a lower electronic state, with the spin free and the atoms held. The structures, the band edges, any change in a larger supercell and any hydrogen-like estimate are taken from the first calculation, so those aren't checked.", "levels_above_valence_band": {"(+4/+3)": {"VASP_eV": 1.13, "dft_eV": 1.33, "difference_as_percent_of_the_gap": 3.4}, "(+3/+2)": {"VASP_eV": 1.73, "dft_eV": 1.9, "difference_as_percent_of_the_gap": 3.1}, "(+2/+1)": {"VASP_eV": 2.23, "dft_eV": 2.37, "difference_as_percent_of_the_gap": 2.5}, "(+1/0)": {"VASP_eV": 4.23, "dft_eV": 4.32, "difference_as_percent_of_the_gap": 1.6}, "(0/−1)": {"VASP_eV": 5.02, "dft_eV": 5.08, "difference_as_percent_of_the_gap": 1.0}, "(−1/−2)": {"VASP_eV": 5.13, "dft_eV": 5.16, "difference_as_percent_of_the_gap": 0.6}}, "formation_energy_from_the_elements_in_mid_gap": {"VASP_eV": 6.62, "dft_eV": 6.44, "difference_as_percent": -2.7}, "search_by_charge": {"+4": "It found no state more than 0.05 eV lower.", "+3": "It found no state more than 0.05 eV lower.", "+2": "It found no state more than 0.05 eV lower.", "+1": "It found no state more than 0.05 eV lower.", "0": "It found no state more than 0.05 eV lower.", "−1": "It found no state more than 0.05 eV lower.", "−2": "It found no state more than 0.05 eV lower."}}, "g0w0": {"method": "Our DFT code ran G₀W₀ from r²SCAN, without spin–orbit coupling, on the host's own cell, with a k-mesh of 2×2×2, and on the defect's closed shells, with the supercell's 80 sites and one k-point. A closed shell's quasiparticle gives the level with the atoms held, and our own code corrects that for the cell's size, taking its charge as a point. VASP's energy of the relaxation that follows is added where an electron leaves, and subtracted where one arrives. A level that takes several electrons at once is the mean of its steps. These levels weren't converged in the cell's size or checked against measurements, and a d or f level can depend strongly on the functional from which G₀W₀ starts.", "host's_gap_eV": 6.34, "levels": {"(+4/+3)": {"r²SCAN's_level_as_percent_of_HSE06's_gap": 20, "G₀W₀'s_level_above_its_valence_band_eV": 1.17, "as_percent_of_its_gap": 19, "steps": [{"from_charge": 4, "to_charge": 3, "G₀W₀'s_level_with_the_atoms_held_eV": 2.02, "r²SCAN's_relaxation_energy_eV": 0.82, "change_in_a_larger_supercell_eV": -0.03}]}, "(−1/−2)": {"r²SCAN's_level_as_percent_of_HSE06's_gap": 90, "G₀W₀'s_level_above_its_valence_band_eV": 5.51, "as_percent_of_its_gap": 87, "steps": [{"from_charge": -2, "to_charge": -1, "G₀W₀'s_level_with_the_atoms_held_eV": 4.66, "r²SCAN's_relaxation_energy_eV": 0.82, "change_in_a_larger_supercell_eV": 0.03}]}}}}, "HSE06": {"method": {"name": "HSE06 supercell at one k-point, with the atoms relaxed from where r²SCAN left them after a search in PBEsol, and corrected for its size, with r²SCAN's changes of energy in a larger supercell of 160 atoms", "program": "Our DFT code, after the semilocal runs in VASP 6.6.1, with our own scripts for the search, the relaxations and the size correction", "known_error": "As it's run here, against 33 measured levels of 4d and 5d metals on a site (21 in Si or Ge), this method was 0.12 eV off on average, or 10% of the gap (32% at worst), and mostly too high, where guessing mid-gap is 26% off. Any that it didn't find in the gap (6) count as at its edge. That passed our mark. The tests of the method as it's run here weren't blind: the calculation, and our rules for which values count, were refined after results on those cases had been seen, though nothing was fitted to them."}, "values": {"host_band_gap_eV": 5.71, "stable_charges": [4, 3, 2, 1, 0, -1, -2], "transition_levels": [{"charges": "+4/+3", "above_valence_band_eV": 1.14, "below_conduction_band_eV": 4.57}, {"charges": "+3/+2", "above_valence_band_eV": 1.72, "below_conduction_band_eV": 3.99}, {"charges": "+2/+1", "above_valence_band_eV": 2.28, "below_conduction_band_eV": 3.43}, {"charges": "+1/0", "above_valence_band_eV": 4.42, "below_conduction_band_eV": 1.3}, {"charges": "0/-1", "above_valence_band_eV": 5.25, "below_conduction_band_eV": 0.46}, {"charges": "-1/-2", "above_valence_band_eV": 5.42, "below_conduction_band_eV": 0.3}], "capture_of_a_carrier": {"charge_before": 2, "captures": "electron", "zero_phonon_line_eV": 3.43, "relaxation_energy_eV": 1.01, "mean_phonon_energy_meV": 85, "huang_rhys_factor": 11.9, "classical_barrier_to_nonradiative_capture_eV": 1.46, "emission_peak_if_radiative_eV": 2.43, "emission_width_at_300_K_eV": 0.71}}}, "DD-RSH-CAM": {"method": {"name": "DD-RSH-CAM supercell at one k-point, with the atoms relaxed from where r²SCAN left them after a search in PBEsol, and corrected for its size, with r²SCAN's changes of energy in a larger supercell of 160 atoms", "program": "Our DFT code, after the semilocal runs in VASP 6.6.1, with our own scripts for the search, the relaxations and the size correction", "known_error": "As it's run here, against 31 measured levels of 4d and 5d metals on a site (21 in Si or Ge), this method was 0.17 eV off on average, or 13% of the gap (32% at worst), and mostly too high, where guessing mid-gap is 25% off. Any that it didn't find in the gap (6) count as at its edge. That passed our mark. It gave no value for 2 more. The tests of the method as it's run here weren't blind: the calculation, and our rules for which values count, were refined after results on those cases had been seen, though nothing was fitted to them."}, "values": {"host_band_gap_eV": 7.28, "stable_charges": [4, 3, 2, 1, 0, -1, -2], "transition_levels": [{"charges": "+4/+3", "above_valence_band_eV": 1.62, "below_conduction_band_eV": 5.66}, {"charges": "+3/+2", "above_valence_band_eV": 2.19, "below_conduction_band_eV": 5.09}, {"charges": "+2/+1", "above_valence_band_eV": 2.77, "below_conduction_band_eV": 4.51}, {"charges": "+1/0", "above_valence_band_eV": 5.31, "below_conduction_band_eV": 1.97}, {"charges": "0/-1", "above_valence_band_eV": 6.23, "below_conduction_band_eV": 1.05}, {"charges": "-1/-2", "above_valence_band_eV": 6.5, "below_conduction_band_eV": 0.77}], "capture_of_a_carrier": {"charge_before": 2, "captures": "electron", "zero_phonon_line_eV": 4.51, "relaxation_energy_eV": 1.12, "mean_phonon_energy_meV": 87, "huang_rhys_factor": 12.9, "classical_barrier_to_nonradiative_capture_eV": 2.55, "emission_peak_if_radiative_eV": 3.38, "emission_width_at_300_K_eV": 0.76}}}}, "agreement": "The functionals r²SCAN, HSE06 and DD-RSH-CAM agree that this defect can turn positive (a donor level) or negative (an acceptor level), and that it is stable at a charge of +4, +3, +2, +1, 0, −1 and −2. A level counts here however deep it is, and needn't dope the crystal. Of the levels that can be compared, (0/−1) differs most: r²SCAN, HSE06 and DD-RSH-CAM put it 88%, 92% and 86% of the way up their gaps, and differ by 6% of the gap. These results aren't independent: the hybrids start from r²SCAN's structures and spins, or from each other's, and try no other charge, and r²SCAN takes HSE06's band edges.", "formation_energy_from_the_elements_in_mid_gap": {"about": "The guest comes from its element at 0 K, and any atom that it replaces returns to its own, so no compound limits their chemical potentials. The Fermi level is in the middle of HSE06's gap, and each method has its own lowest charge there. The elements have r²SCAN's structures and magnetic orders in each method, but for weak moments and moves worth under 0.05 eV, and any change that r²SCAN found in a larger supercell is added in each. Unless it's noted otherwise, the r²SCAN and rev-vdW-DF2 values are VASP's, shifted by our DFT code's difference from it on single points in r²SCAN. The HSE06 value comes from the same code and supercells as its levels, with no dispersion forces. The rev-vdW-DF2 value comes from single points in VASP on r²SCAN's structures and spins, at each charge within 0.5 eV of the lowest in r²SCAN. HSE06's and rev-vdW-DF2's formation energies haven't been checked against measurements. HSE06's value rests on elemental Re and Sc, and a hybrid is poorly suited to a metal with partly filled d bands.", "r²SCAN": {"program": "VASP, shifted towards our DFT code", "charge": 1, "energy_eV": 6.44}, "HSE06": {"program": "our DFT code", "charge": 1, "energy_eV": 6.23, "by_charge_with_fermi_level_at_valence_band_top_eV": {"+4": -1.77, "+3": -0.63, "+2": 1.09, "+1": 3.38, "0": 7.79, "−1": 13.04, "−2": 18.46}}, "rev-vdW-DF2": {"program": "VASP, shifted towards our DFT code", "charge": 1, "energy_eV": 6.81}, "agreement": {"on_the_sign": "they agree", "spread_eV": 0.58, "spread_as_percent_of_the_mean_size": 9}}, "explaining_quantities": {"about": "These are for the first supercell, and the charges that came out stable, except those whose energy is only an estimate. Each functional relaxes from the last one's structure, and stops once it's predicted to gain under 8 meV more (16 in r²SCAN, after its first step), so distances may be a few hundredths of an Å off its own minimum, or still the last one's. One k-point can split bonds that should be equal, by as much as 6% for a soft centre in a narrow gap, and so a splitting of that size doesn't show a real distortion. A guest's move off its site may be false too. Orbitals are Kohn–Sham ones at the supercell's one k-point, which misses the band edges, and count from that functional's own valence-band top with no correction for the cell's charge, so they aren't transition levels. The nearest atoms needn't all be bonded.", "host_band_edges_on_r²SCAN's_structure_with_the_mean_potentials_aligned": {"r²SCAN": {"valence_band_top_eV": 0.0, "conduction_band_bottom_eV": 4.45}, "HSE06": {"valence_band_top_eV": -0.68, "conduction_band_bottom_eV": 5.02}}, "host_static_permittivity_in_r²SCAN_principal_values": [15.6, 15.6, 15.6], "r²SCAN": {"moments_and_shares": "within VASP's atomic spheres", "nearest_atoms_of_the_replaced_atom_Å": {"O": [2.12, 2.12, 2.12, 2.12, 2.12, 2.12]}, "by_charge": {"+4": {"nearest_atoms_Å": {"O": [1.88, 1.88, 1.89, 1.89, 1.89, 1.89]}, "guest_off_its_site_Å": 0.0, "largest_move_of_a_host_atom_Å": 0.27, "the_cell's_moment_μB": 0, "highest_filled_orbital": {"eV": -0.18, "percent_on_the_guest": 0}, "lowest_empty_orbital": {"eV": 1.41, "percent_on_the_guest": 63}}, "+3": {"nearest_atoms_Å": {"O": [1.93, 1.93, 1.93, 1.93, 1.93, 1.93]}, "guest_off_its_site_Å": 0.0, "largest_move_of_a_host_atom_Å": 0.2, "the_cell's_moment_μB": 1, "moment_on_the_guest_μB": 0.78, "highest_filled_orbital": {"eV": 1.1, "percent_on_the_guest": 60}, "lowest_empty_orbital": {"eV": 1.8, "percent_on_the_guest": 66}}, "+2": {"nearest_atoms_Å": {"O": [1.96, 1.96, 2.0, 2.0, 2.0, 2.01]}, "guest_off_its_site_Å": 0.0, "largest_move_of_a_host_atom_Å": 0.17, "the_cell's_moment_μB": 2, "moment_on_the_guest_μB": 1.62, "highest_filled_orbital": {"eV": 1.52, "percent_on_the_guest": 65}, "lowest_empty_orbital": {"eV": 1.99, "percent_on_the_guest": 67}}, "+1": {"no_atom_moved_in_this_functional": true, "nearest_atoms_Å": {"O": [2.05, 2.05, 2.05, 2.05, 2.05, 2.05]}, "guest_off_its_site_Å": 0.0, "largest_move_of_a_host_atom_Å": 0.07, "the_cell's_moment_μB": 3, "moment_on_the_guest_μB": 2.47, "highest_filled_orbital": {"eV": 1.79, "percent_on_the_guest": 68}, "lowest_empty_orbital": {"eV": 3.93, "percent_on_the_guest": 74}}, "0": {"nearest_atoms_Å": {"O": [2.12, 2.12, 2.12, 2.12, 2.12, 2.12]}, "guest_off_its_site_Å": 0.0, "largest_move_of_a_host_atom_Å": 0.04, "the_cell's_moment_μB": 2, "moment_on_the_guest_μB": 1.75, "highest_filled_orbital": {"eV": 3.45, "percent_on_the_guest": 77}, "lowest_empty_orbital": {"eV": 4.46, "percent_on_the_guest": 69}}, "-1": {"nearest_atoms_Å": {"O": [2.15, 2.15, 2.15, 2.18, 2.19, 2.22]}, "guest_off_its_site_Å": 0.18, "largest_move_of_a_host_atom_Å": 0.23, "the_cell's_moment_μB": 1, "moment_on_the_guest_μB": 0.94, "highest_filled_orbital": {"eV": 3.78, "percent_on_the_guest": 74}, "lowest_empty_orbital": {"eV": 4.48, "percent_on_the_guest": 65}}, "-2": {"nearest_atoms_Å": {"O": [2.19, 2.2, 2.21, 2.22, 2.25, 2.28]}, "guest_off_its_site_Å": 0.32, "largest_move_of_a_host_atom_Å": 0.39, "the_cell's_moment_μB": 0, "highest_filled_orbital": {"eV": 3.65, "percent_on_the_guest": 75}, "lowest_empty_orbital": {"eV": 4.73, "percent_on_the_guest": 1}}}}, "HSE06": {"moments_and_shares": "Hirshfeld's and Voronoi's, in our DFT code", "nearest_atoms_of_the_replaced_atom_Å": {"O": [2.12, 2.12, 2.12, 2.12, 2.12, 2.12]}, "by_charge": {"+4": {"nearest_atoms_Å": {"O": [1.87, 1.87, 1.87, 1.87, 1.87, 1.87]}, "guest_off_its_site_Å": 0.0, "largest_move_of_a_host_atom_Å": 0.3, "the_cell's_moment_μB": 0, "highest_filled_orbital": {"eV": -0.2, "percent_on_the_guest": 0}, "lowest_empty_orbital": {"eV": 2.68, "percent_on_the_guest": 52}}, "+3": {"nearest_atoms_Å": {"O": [1.92, 1.92, 1.92, 1.92, 1.92, 1.92]}, "guest_off_its_site_Å": 0.0, "largest_move_of_a_host_atom_Å": 0.22, "the_cell's_moment_μB": 1, "moment_on_the_guest_μB": 0.71, "highest_filled_orbital": {"eV": 1.15, "percent_on_the_guest": 48}, "lowest_empty_orbital": {"eV": 3.08, "percent_on_the_guest": 55}}, "+2": {"nearest_atoms_Å": {"O": [1.95, 1.95, 1.98, 1.99, 1.99, 1.99]}, "guest_off_its_site_Å": 0.0, "largest_move_of_a_host_atom_Å": 0.19, "the_cell's_moment_μB": 2, "moment_on_the_guest_μB": 1.49, "highest_filled_orbital": {"eV": 1.59, "percent_on_the_guest": 53}, "lowest_empty_orbital": {"eV": 3.36, "percent_on_the_guest": 57}}, "+1": {"nearest_atoms_Å": {"O": [2.04, 2.04, 2.04, 2.04, 2.04, 2.04]}, "guest_off_its_site_Å": 0.0, "largest_move_of_a_host_atom_Å": 0.08, "the_cell's_moment_μB": 3, "moment_on_the_guest_μB": 2.3, "highest_filled_orbital": {"eV": 1.88, "percent_on_the_guest": 57}, "lowest_empty_orbital": {"eV": 5.33, "percent_on_the_guest": 57}}, "0": {"nearest_atoms_Å": {"O": [2.11, 2.11, 2.11, 2.11, 2.11, 2.11]}, "guest_off_its_site_Å": 0.0, "largest_move_of_a_host_atom_Å": 0.03, "the_cell's_moment_μB": 2, "moment_on_the_guest_μB": 1.61, "highest_filled_orbital": {"eV": 3.83, "percent_on_the_guest": 65}, "lowest_empty_orbital": {"eV": 5.95, "percent_on_the_guest": 45}}, "-1": {"nearest_atoms_Å": {"O": [2.16, 2.17, 2.17, 2.17, 2.23, 2.23]}, "guest_off_its_site_Å": 0.07, "largest_move_of_a_host_atom_Å": 0.17, "the_cell's_moment_μB": 1, "moment_on_the_guest_μB": 0.84, "highest_filled_orbital": {"eV": 4.22, "percent_on_the_guest": 65}, "lowest_empty_orbital": {"eV": 5.97, "percent_on_the_guest": 8}}, "-2": {"nearest_atoms_Å": {"O": [2.21, 2.21, 2.21, 2.23, 2.25, 2.28]}, "guest_off_its_site_Å": 0.28, "largest_move_of_a_host_atom_Å": 0.34, "the_cell's_moment_μB": 0, "highest_filled_orbital": {"eV": 4.04, "percent_on_the_guest": 64}, "lowest_empty_orbital": {"eV": 5.99, "percent_on_the_guest": 1}}}}, "DD-RSH-CAM": {"moments_and_shares": "Hirshfeld's and Voronoi's, in our DFT code", "nearest_atoms_of_the_replaced_atom_Å": {"O": [2.12, 2.12, 2.12, 2.12, 2.12, 2.12]}, "by_charge": {"+4": {"nearest_atoms_Å": {"O": [1.86, 1.86, 1.86, 1.86, 1.86, 1.86]}, "guest_off_its_site_Å": 0.0, "largest_move_of_a_host_atom_Å": 0.3, "the_cell's_moment_μB": 0, "highest_filled_orbital": {"eV": -0.2, "percent_on_the_guest": 0}, "lowest_empty_orbital": {"eV": 3.8, "percent_on_the_guest": 53}}, "+3": {"nearest_atoms_Å": {"O": [1.91, 1.91, 1.91, 1.91, 1.91, 1.91]}, "guest_off_its_site_Å": 0.0, "largest_move_of_a_host_atom_Å": 0.23, "the_cell's_moment_μB": 1, "moment_on_the_guest_μB": 0.74, "highest_filled_orbital": {"eV": 0.96, "percent_on_the_guest": 46}, "lowest_empty_orbital": {"eV": 4.24, "percent_on_the_guest": 56}}, "+2": {"nearest_atoms_Å": {"O": [1.94, 1.94, 1.98, 1.98, 1.98, 1.98]}, "guest_off_its_site_Å": 0.0, "largest_move_of_a_host_atom_Å": 0.2, "the_cell's_moment_μB": 2, "moment_on_the_guest_μB": 1.54, "highest_filled_orbital": {"eV": 1.42, "percent_on_the_guest": 51}, "lowest_empty_orbital": {"eV": 4.57, "percent_on_the_guest": 59}}, "+1": {"nearest_atoms_Å": {"O": [2.03, 2.03, 2.03, 2.03, 2.03, 2.03]}, "guest_off_its_site_Å": 0.0, "largest_move_of_a_host_atom_Å": 0.09, "the_cell's_moment_μB": 3, "moment_on_the_guest_μB": 2.37, "highest_filled_orbital": {"eV": 1.75, "percent_on_the_guest": 56}, "lowest_empty_orbital": {"eV": 6.85, "percent_on_the_guest": 56}}, "0": {"nearest_atoms_Å": {"O": [2.11, 2.11, 2.11, 2.11, 2.11, 2.11]}, "guest_off_its_site_Å": 0.0, "largest_move_of_a_host_atom_Å": 0.04, "the_cell's_moment_μB": 2, "moment_on_the_guest_μB": 1.66, "highest_filled_orbital": {"eV": 4.05, "percent_on_the_guest": 68}, "lowest_empty_orbital": {"eV": 7.48, "percent_on_the_guest": 45}}, "-1": {"nearest_atoms_Å": {"O": [2.17, 2.17, 2.18, 2.18, 2.24, 2.24]}, "guest_off_its_site_Å": 0.02, "largest_move_of_a_host_atom_Å": 0.15, "the_cell's_moment_μB": 1, "moment_on_the_guest_μB": 0.86, "highest_filled_orbital": {"eV": 4.57, "percent_on_the_guest": 68}, "lowest_empty_orbital": {"eV": 7.54, "percent_on_the_guest": 9}}, "-2": {"nearest_atoms_Å": {"O": [2.24, 2.24, 2.24, 2.27, 2.28, 2.29]}, "guest_off_its_site_Å": 0.21, "largest_move_of_a_host_atom_Å": 0.27, "the_cell's_moment_μB": 0, "highest_filled_orbital": {"eV": 4.54, "percent_on_the_guest": 61}, "lowest_empty_orbital": {"eV": 7.55, "percent_on_the_guest": 0}}}}}, "structure": {"host": {"relaxed_in": "r²SCAN", "relaxed_by": "our DFT code", "cell": {"a": 9.834}, "sites": [["Sc", "8a", 0, 0, 0], ["Sc", "24d", 0.2859, 0, 0.25], ["O", "48e", 0.0955, 0.1415, 0.6312]], "starting_structure": "a measured one from the Crystallography Open Database"}, "defect_in_r²SCAN": {"supercell_vectors_Å": [[0.0, 0.0, -9.834], [0.0, 9.834, 0.0], [9.834, 0.0, 0.0]], "the_16_nearest_atoms_from_the_guest_by_charge_Å": {"+4": [["O", -1.19, 0.71, -1.28], ["O", 1.28, 1.19, -0.71], ["O", -0.71, 1.28, 1.19], ["O", 1.19, -0.71, 1.28], ["O", -1.28, -1.19, 0.71], ["O", 0.72, -1.28, -1.19], ["Sc", 0.0, -2.53, 2.15], ["Sc", -2.15, 0.0, 2.53], ["Sc", -2.53, 2.15, -0.01], ["Sc", 2.53, -2.15, 0.0], ["Sc", 0.01, 2.53, -2.15], ["Sc", 2.15, 0.0, -2.54], ["Sc", 2.85, 0.06, 2.51], ["Sc", -2.85, -0.06, -2.51], ["Sc", -2.51, -2.85, -0.06], ["Sc", 2.51, 2.85, 0.06]], "+3": [["O", -0.78, 1.3, 1.2], ["O", -1.2, 0.78, -1.3], ["O", 0.78, -1.29, -1.2], ["O", 1.2, -0.78, 1.29], ["O", -1.29, -1.2, 0.78], ["O", 1.3, 1.2, -0.78], ["Sc", -2.51, 2.13, 0.0], ["Sc", 0.01, -2.51, 2.13], ["Sc", -2.13, 0.0, 2.51], ["Sc", 2.51, -2.13, -0.01], ["Sc", 0.0, 2.51, -2.13], ["Sc", 2.13, 0.01, -2.52], ["Sc", 2.83, 0.05, 2.49], ["Sc", -2.83, -0.05, -2.49], ["Sc", 2.49, 2.84, 0.05], ["Sc", -2.49, -2.84, -0.05]], "+2": [["O", -1.22, 0.8, -1.31], ["O", 1.22, -0.8, 1.31], ["O", -0.85, 1.31, 1.26], ["O", 0.85, -1.31, -1.26], ["O", 1.35, 1.21, -0.85], ["O", -1.35, -1.22, 0.85], ["Sc", 0.0, 2.48, -2.11], ["Sc", -2.48, 2.12, 0.02], ["Sc", 0.0, -2.49, 2.11], ["Sc", 2.48, -2.12, -0.02], ["Sc", 2.14, 0.0, -2.51], ["Sc", -2.14, 0.0, 2.51], ["Sc", 2.48, 2.82, 0.03], ["Sc", -2.48, -2.83, -0.03], ["Sc", 0.03, 2.48, 2.83], ["Sc", -0.03, -2.48, -2.83]], "+1": [["O", 0.89, -1.35, -1.25], ["O", 1.25, -0.89, 1.35], ["O", -0.89, 1.35, 1.25], ["O", -1.26, 0.89, -1.35], ["O", 1.35, 1.25, -0.89], ["O", -1.35, -1.26, 0.89], ["Sc", 0.0, 2.48, -2.11], ["Sc", 2.11, 0.0, -2.48], ["Sc", -2.11, 0.0, 2.48], ["Sc", 2.48, -2.11, 0.0], ["Sc", 0.0, -2.48, 2.11], ["Sc", -2.48, 2.11, 0.0], ["Sc", 2.82, 0.02, 2.47], ["Sc", -2.82, -0.02, -2.47], ["Sc", 0.02, 2.47, 2.82], ["Sc", -0.02, -2.47, -2.82]], "0": [["O", -0.97, 1.38, 1.27], ["O", -1.39, -1.27, 0.97], ["O", 1.38, 1.27, -0.97], ["O", -1.27, 0.98, -1.38], ["O", 1.27, -0.97, 1.38], ["O", 0.98, -1.38, -1.27], ["Sc", -2.12, 0.0, 2.47], ["Sc", 0.0, -2.47, 2.12], ["Sc", -2.47, 2.12, 0.0], ["Sc", 2.47, -2.12, 0.0], ["Sc", 2.12, 0.0, -2.47], ["Sc", 0.0, 2.47, -2.12], ["Sc", 2.79, 0.01, 2.44], ["Sc", -2.79, -0.01, -2.44], ["Sc", 2.44, 2.79, 0.01], ["Sc", -2.44, -2.79, -0.01]], "-1": [["O", -1.38, -1.19, 1.14], ["O", 1.43, 1.39, -0.78], ["O", -1.27, 1.13, -1.32], ["O", 1.33, -0.86, 1.5], ["O", 1.15, -1.46, -1.16], ["O", -0.89, 1.48, 1.4], ["Sc", 2.11, 0.08, -2.26], ["Sc", 0.06, 2.57, -1.97], ["Sc", 0.06, -2.35, 2.24], ["Sc", -2.39, 2.2, 0.14], ["Sc", 2.55, -2.03, 0.17], ["Sc", -2.04, 0.11, 2.59], ["Sc", 0.01, -2.3, -2.62], ["Sc", -2.73, 0.08, -2.29], ["Sc", -2.36, -2.68, 0.11], ["O", -1.26, -0.81, -3.43]], "-2": [["O", 1.45, 1.51, -0.66], ["O", -1.33, 1.24, -1.24], ["O", 1.18, -1.54, -1.07], ["O", -1.42, -1.13, 1.27], ["O", 1.33, -0.78, 1.64], ["O", -0.87, 1.5, 1.48], ["Sc", 2.05, 0.12, -2.08], ["Sc", 0.05, 2.6, -1.82], ["Sc", 2.53, -1.95, 0.32], ["Sc", 0.03, -2.25, 2.33], ["Sc", -2.39, 2.25, 0.26], ["Sc", -0.05, -2.2, -2.49], ["Sc", -2.06, 0.17, 2.7], ["Sc", -2.75, 0.13, -2.14], ["Sc", -2.36, -2.6, 0.22], ["O", -1.31, -0.72, -3.35]]}}}, "notes": {"on all the methods": ["Charges from +4 to −2 were calculated, in a supercell of 80 atoms whose images lie 9.8 Å apart. There, at one mean-value k-point, away from Γ, VASP relaxed 107 defect structures with PBEsol, and then, with r²SCAN, the best at each charge that the defect held. A relaxation stops, often at its first step in the second functional, once it is predicted to gain under 4 meV more in the first or 8 meV in the second (16 after its first step), and that gain is counted. One that runs out of steps may have up to 50 meV left. The size correction (after Kumagai and Oba) uses a static permittivity of 15.6. Of the structures in PBEsol, 28 began from random distortions on the reported site, at charges of +4, +3, +2, +1, 0, −1 and −2. Where PBEsol left other forms near the best there, the lowest few were relaxed in r²SCAN too. Last, two in PBEsol began from the best structure of a nearby charge. That stage found no clearly lower state that is counted. Since the first supercell's size can decide between close structures, one more of them, at a charge of −2, was relaxed in r²SCAN in a larger one too. No clearly lower state came of that. Each of two sites of Sc had its own search through the charges. The numbers here are for the site Sc1, on which the defect costs least in r²SCAN, to within 0.05 eV, at a charge of 0.", "The levels on the other site are only for information, and are from r²SCAN's energies in the first supercell, counted from HSE06's valence-band top. On Sc2 it costs 0.47 eV more in mid-gap, and has (+4/+3) at 1.32 eV; (+3/+2) at 1.85 eV; (+2/+1) at 2.73 eV; (+1/−1) at 4.40 eV; (−1/−2) at 4.84 eV; (−2/−3) at 5.18 eV; (−3/−4) at 5.42 eV.", "Only the nearest neighbours are listed, so longer bonds may be left out.", "An element's sites are numbered in the order in which the structure lists them.", "Every value leaves out spin–orbit coupling, which in r²SCAN hardly changes the host's gap. It is strong in the 5d shell of Re, so any level or spin that involves that shell is less sure.", "The host was relaxed with its symmetry kept. On a coarser k-mesh that both codes took, VASP's gap with the supercell's PAW files differs from our DFT code's in HSE06 by −0.010 eV (−0.2%), and in DD-RSH-CAM by +0.015 eV (+0.2%).", "DD-RSH-CAM's share of exact exchange comes from the electronic permittivity in r²SCAN, and wasn't made self-consistent. Fitted to the screening in the random-phase approximation on r²SCAN's bands, its inverse range is 1.45 Å⁻¹.", "The search can still miss a lower structure. In 91 settled defects of a random sample, twelve further random starting structures at each charge that they held lowered the least energy at some Fermi level by over 0.1 eV in 11, in r²SCAN's first supercell. The median of those falls was 0.4 eV (17% of the gap), and the largest 1.9 eV. Counting unstable charges too, 27 of 424 states fell by over 0.1 eV. This record's values include no such further random structures.", "To scale any error here, 0.1 eV is 1.8% of this crystal's gap in HSE06. The tests and other runs of ours that the methods' notes cite mostly used earlier builds of the programs."], "on r²SCAN": ["Aligned by the mean electrostatic potential, HSE06's valence-band top lies 0.68 eV below r²SCAN's, and its conduction-band bottom 0.57 eV above r²SCAN's, whose gap is 4.45 eV with the supercell's settings. Unless it is said below, a deep level stays put while those edges move, so its depth changes by that edge's shift.", "With r²SCAN, VASP also relaxed the states that are stable or nearly so in a larger supercell, of 160 atoms whose images lie 13.9 Å apart, and corrected them likewise. That changed their energies by +0.07 eV at +4, +0.04 eV at +3, −0.01 eV at +2, +0.02 eV at +1, +0.01 eV at 0, +0.02 eV at −1 and +0.05 eV at −2. The results include those changes, while the structures and the relaxation that follows a capture are the first cell's. Any other charge takes the change of the nearest one that was repeated. Counting from the valence-band top, the first cell alone gave (+4/+3) at 1.16 eV; (+3/+2) at 1.78 eV; (+2/+1) at 2.20 eV; (+1/0) at 4.24 eV; (0/−1) at 5.01 eV; (−1/−2) at 5.10 eV.", "At a charge of +4, it has 6 O at 1.89 Å, where Sc had 6 O at 2.12 Å. At a charge of +3, with one unpaired electron and 78% of the atoms' spin on one Re, it has 6 O at 1.93 Å, where Sc had 6 O at 2.12 Å. At a charge of +2, with two unpaired electrons and 82% of the atoms' spin on one Re, it has 6 O at 1.96 to 2.01 Å, where Sc had 6 O at 2.12 Å. At a charge of +1, with three unpaired electrons and 84% of the atoms' spin on one Re, it has 6 O at 2.05 Å, where Sc had 6 O at 2.12 Å. At a charge of 0, with two unpaired electrons and 88% of the atoms' spin on one Re, it has 6 O at 2.12 Å, where Sc had 6 O at 2.12 Å.", "At a charge of +2 the defect can capture an electron from the conduction-band bottom, which frees 3.46 eV. The atoms then move, by 1.1 amu^½ Å in mass-weighted distance, and give 0.89 eV to phonons, so the emission peaks at 2.57 eV. Of that relaxation, 0.33 eV is the correction for the cell's size, mostly for the ions' polarisation beyond it. The motion and its forces are only those within the cell. By the forces that set off that motion, the phonons' mean energy is 82 meV, and so the Huang–Rhys factor is 11. That makes the band 0.64 eV wide at half its height in the cold, and 0.67 eV at 300 K. The two states' parabolas cross 1.8 eV up, which is the classical barrier to capture without light. Any error in HSE06's gap passes into these energies. Stiff modes rule the phonons' mean energy, so the Huang–Rhys factor is a lower bound. This isn't the light of a transition within Re's own d or f shells, which wasn't calculated. In our tests of an earlier version of this method in GaN, emission peaks were 0.15 to 0.9 eV too low, or 4 to 26% of its gap.", "Where Re has a partly filled d or f shell, its levels are less sure, since r²SCAN misplaces such a shell.", "O₂ is taken as no richer than at 1000 K and 1 bar, and all else is at 0 K. With the Fermi level less than 2.36 eV above the valence-band top its energy is below zero, so it would form until it had pushed the Fermi level back.", "The size correction reaches 2.0 eV in the first supercell, so the energy at a charge of +4 is less sure. The level (−1/−2) lies inside r²SCAN's own conduction band, and would leave the gap if it moved with that edge to HSE06's. The charge −1 is stable by only 0.05 eV, which is within this method's error, so it may not be stable at all. Its structure at a charge of −1 and −2 isn't described here, and may differ by bonds that are broken or made. HSE06 often makes so wide a gap too narrow, by a few tenths of an eV or, in the widest, by over 2 eV, so levels may lie further from one edge or both than is given, and one just inside the true gap may be missed. The edges' error also passes into the formation energies of charged states, and of those with a shallow or localised carrier.", "The chemical potentials rest on energies at 0 K in r²SCAN, by our DFT code, of the elements, the host and any competing phases, each relaxed within its symmetry and searched for lower magnetic states in small cells. Those phases were picked from lists of known and predicted crystals by earlier calculations and learned potentials' estimates, so one may have been missed. Unmeasured cells that seem to be only the host with a little of the guest weren't counted."], "on HSE06": ["Our DFT code then relaxed the perfect cell and seven of the defect's structures in HSE06, on the same lattice. The perfect cell's atoms moved by up to 0.01 Å, which gained 0.01 eV, and the defect's structures were given the same moves beforehand. The valence-band top and the gap of 5.71 eV are HSE06's by our DFT code for the crystal's own cell, whose atoms were relaxed likewise, but on a k-mesh and with its symmetry kept. That widened the gap by 0.02 eV.", "At each structure's end our DFT code searched for a lower electronic state, with the net spin free. The atoms were held in that search, so it can miss a state that is lower only once they have moved. For the states that count it found none more than 0.03 eV lower.", "With r²SCAN, VASP also relaxed the states that are stable or nearly so in a larger supercell, of 160 atoms whose images lie 13.9 Å apart, and corrected them likewise. That changed their energies by +0.07 eV at +4, +0.04 eV at +3, −0.01 eV at +2, +0.02 eV at +1, +0.01 eV at 0, +0.02 eV at −1 and +0.05 eV at −2. HSE06 wasn't run in that cell, and its energies at those charges are given the same changes. Any other charge takes the change of the nearest one that was repeated.", "As the Fermi level rises through the gap, the defect's charge goes from +4 to +3, then +2, then +1, then 0, then −1, then −2. (+4/+3) lies 1.14 eV above the valence-band top and 4.57 eV below the conduction-band bottom. (+3/+2) lies 1.72 eV above the valence-band top and 3.99 eV below the conduction-band bottom. (+2/+1) lies 2.28 eV above the valence-band top and 3.43 eV below the conduction-band bottom. (+1/0) lies 4.42 eV above the valence-band top and 1.30 eV below the conduction-band bottom. (0/−1) lies 5.25 eV above the valence-band top and 0.46 eV below the conduction-band bottom. (−1/−2) lies 5.42 eV above the valence-band top and 0.30 eV below the conduction-band bottom.", "Counting from the valence-band top, the study from r²SCAN's energies, in HSE06's gap of 5.69 eV on r²SCAN's structure, has (+4/+3) at 1.13 eV; (+3/+2) at 1.73 eV; (+2/+1) at 2.23 eV; (+1/0) at 4.23 eV; (0/−1) at 5.02 eV; (−1/−2) at 5.13 eV.", "At a charge of +4, it has 6 O at 1.87 Å, where Sc had 6 O at 2.12 Å. At a charge of +3, with one unpaired electron and 71% of the atoms' spin on one Re, it has 6 O at 1.92 Å, where Sc had 6 O at 2.12 Å. At a charge of +2, with two unpaired electrons and 74% of the atoms' spin on one Re, it has 6 O at 1.95 to 1.99 Å, where Sc had 6 O at 2.12 Å. At a charge of +1, with three unpaired electrons and 77% of the atoms' spin on one Re, it has 6 O at 2.04 Å, where Sc had 6 O at 2.12 Å. At a charge of 0, with two unpaired electrons and 80% of the atoms' spin on one Re, it has 6 O at 2.11 Å, where Sc had 6 O at 2.12 Å.", "The defect's own relaxation in HSE06 gained 0.08 eV at +4, 0.04 eV at +3, 0.04 eV at +2, 0.00 eV at +1, 0.01 eV at 0, 0.05 eV at −1 and 0.04 eV at −2.", "At a charge of +2 the defect can capture an electron from the conduction-band bottom, which frees 3.43 eV. The atoms then move, by 1.1 amu^½ Å in mass-weighted distance, and give 1.01 eV to phonons, so the emission peaks at 2.43 eV. Of that relaxation, 0.34 eV is the correction for the cell's size, mostly for the ions' polarisation beyond it. The motion and its forces are only those within the cell. By the forces that set off that motion, the phonons' mean energy is 85 meV, and so the Huang–Rhys factor is 12. That makes the band 0.69 eV wide at half its height in the cold, and 0.71 eV at 300 K. The two states' parabolas cross 1.5 eV up, which is the classical barrier to capture without light. Any error in HSE06's gap passes into these energies. Stiff modes rule the phonons' mean energy, so the Huang–Rhys factor is a lower bound. This isn't the light of a transition within Re's own d or f shells, which wasn't calculated. This hybrid's light, as it's calculated here, wasn't checked against measurement.", "Where Re has a partly filled d or f shell, its levels are less sure, since its starting structures and spins come from semilocal functionals, and a hybrid too can misplace such a shell. That near the conduction-band bottom, and at so high a charge, (−1/−2) may not lie in the gap at all, given the error of the correction for the cell's size.", "The charge −1 is stable by only 0.08 eV, which is within this method's error, so it may not be stable at all. HSE06 often makes so wide a gap too narrow, by a few tenths of an eV or, in the widest, by over 2 eV, so levels may lie further from one edge or both than is given, and one just inside the true gap may be missed."], "on DD-RSH-CAM": ["Our DFT code then relaxed the perfect cell and seven of the defect's structures in DD-RSH-CAM, on the same lattice. The perfect cell's atoms moved by up to 0.01 Å, which gained 0.05 eV, and the defect's structures were given the same moves beforehand. The valence-band top and the gap of 7.28 eV are DD-RSH-CAM's by our DFT code for the crystal's own cell, whose atoms were relaxed likewise, but on a k-mesh and with its symmetry kept. That widened the gap by 0.05 eV. DD-RSH-CAM's share of exact exchange falls from 100% at short range to 24% at long range, which is the inverse of the crystal's electronic permittivity, and is half way between at 0.3 Å.", "At each structure's end our DFT code searched for a lower electronic state, with the net spin free. The atoms were held in that search, so it can miss a state that is lower only once they have moved. For the states that count it found none more than 0.03 eV lower.", "With r²SCAN, VASP also relaxed the states that are stable or nearly so in a larger supercell, of 160 atoms whose images lie 13.9 Å apart, and corrected them likewise. That changed their energies by +0.07 eV at +4, +0.04 eV at +3, −0.01 eV at +2, +0.02 eV at +1, +0.01 eV at 0, +0.02 eV at −1 and +0.05 eV at −2. DD-RSH-CAM wasn't run in that cell, and its energies at those charges are given the same changes. Any other charge takes the change of the nearest one that was repeated.", "As the Fermi level rises through the gap, the defect's charge goes from +4 to +3, then +2, then +1, then 0, then −1, then −2. (+4/+3) lies 1.62 eV above the valence-band top and 5.66 eV below the conduction-band bottom. (+3/+2) lies 2.19 eV above the valence-band top and 5.09 eV below the conduction-band bottom. (+2/+1) lies 2.77 eV above the valence-band top and 4.51 eV below the conduction-band bottom. (+1/0) lies 5.31 eV above the valence-band top and 1.97 eV below the conduction-band bottom. (0/−1) lies 6.23 eV above the valence-band top and 1.05 eV below the conduction-band bottom. (−1/−2) lies 6.50 eV above the valence-band top and 0.77 eV below the conduction-band bottom.", "Counting from the valence-band top, the study from r²SCAN's energies, in HSE06's gap of 5.7 eV, has (+4/+3) at 1.13 eV; (+3/+2) at 1.73 eV; (+2/+1) at 2.23 eV; (+1/0) at 4.23 eV; (0/−1) at 5.02 eV; (−1/−2) at 5.13 eV. That puts (+4/+3) 4.56 eV, (+3/+2) 3.97 eV, (+2/+1) 3.46 eV, (+1/0) 1.46 eV, (0/−1) 0.67 eV and (−1/−2) 0.56 eV below HSE06's conduction-band bottom.", "At a charge of +4, it has 6 O at 1.86 Å, where Sc had 6 O at 2.12 Å. At a charge of +3, with one unpaired electron and 73% of the atoms' spin on one Re, it has 6 O at 1.91 Å, where Sc had 6 O at 2.12 Å. At a charge of +2, with two unpaired electrons and 77% of the atoms' spin on one Re, it has 6 O at 1.94 to 1.98 Å, where Sc had 6 O at 2.12 Å. At a charge of +1, with three unpaired electrons and 79% of the atoms' spin on one Re, it has 6 O at 2.03 Å, where Sc had 6 O at 2.12 Å. At a charge of 0, with two unpaired electrons and 82% of the atoms' spin on one Re, it has 6 O at 2.11 Å, where Sc had 6 O at 2.12 Å.", "The defect's own relaxation in DD-RSH-CAM gained 0.19 eV at +4, 0.11 eV at +3, 0.08 eV at +2, 0.01 eV at +1, 0.01 eV at 0, 0.13 eV at −1 and 0.15 eV at −2.", "At a charge of +2 the defect can capture an electron from the conduction-band bottom, which frees 4.51 eV. The atoms then move, by 1.1 amu^½ Å in mass-weighted distance, and give 1.12 eV to phonons, so the emission peaks at 3.38 eV. Of that relaxation, 0.36 eV is the correction for the cell's size, mostly for the ions' polarisation beyond it. The motion and its forces are only those within the cell. By the forces that set off that motion, the phonons' mean energy is 87 meV, and so the Huang–Rhys factor is 13. That makes the band 0.74 eV wide at half its height in the cold, and 0.76 eV at 300 K. The two states' parabolas cross 2.5 eV up, which is the classical barrier to capture without light. Any error in DD-RSH-CAM's gap passes into these energies. Stiff modes rule the phonons' mean energy, so the Huang–Rhys factor is a lower bound. This isn't the light of a transition within Re's own d or f shells, which wasn't calculated. This hybrid's light, as it's calculated here, wasn't checked against measurement.", "Where Re has a partly filled d or f shell, its levels are less sure, since its starting structures and spins come from semilocal functionals, and a hybrid too can misplace such a shell.", "In our tests on oxides of Zn, Cd or main-group metals, DD-RSH-CAM's gap was usually wider than the measured one, in nine of them by 0.7 eV on average. So this gap may be too wide, and levels may lie nearer one edge or both than is given."]}, "run_times": ["HSE06 single point, with a search for lower states, in our DFT code (80 atoms): 18 s on one H200.", "HSE06 relaxation, with a search for lower states, in our DFT code (80 atoms): 15 s on one H200.", "HSE06 band edges of the host in our DFT code (40 atoms): 44 s on 16 vCPUs (AMD EPYC).", "HSE06 relaxation of the host's own cell in our DFT code (40 atoms): 368 s on 8 vCPUs (Intel Xeon).", "HSE06 band edges of the host in our DFT code (40 atoms): 79 s on 8 vCPUs (AMD EPYC).", "HSE06 relaxation, with a search for lower states, in our DFT code, 7 runs (80 atoms): 966 to 5,093 s each on 8 vCPUs (Intel Xeon).", "DD-RSH-CAM single point, with a search for lower states, in our DFT code, 2 runs (80 atoms): 509 to 671 s each on 8 vCPUs (AMD EPYC).", "DD-RSH-CAM relaxation, with a search for lower states, in our DFT code, 8 runs (80 atoms): 453 to 6,085 s each on 8 vCPUs (AMD EPYC, Intel Xeon).", "DD-RSH-CAM band edges of the host in our DFT code, 2 runs (40 atoms): 67 to 193 s each on 16 vCPUs (AMD EPYC, Intel Xeon).", "DD-RSH-CAM relaxation of the host's own cell in our DFT code (40 atoms): 847 s on 8 vCPUs (Intel Xeon).", "HSE06 single point, with a search for lower states, in our DFT code (80 atoms): 753 s on 8 vCPUs (Intel Xeon).", "HSE06 single point of a reference in our DFT code, 2 runs (2 atoms): 34 to 48 s each on 8 vCPUs (AMD EPYC).", "r²SCAN single point, with a search for lower states, in our DFT code, 8 runs (80 atoms): 55 to 246 s each on 8 vCPUs (AMD EPYC, Intel Xeon).", "r²SCAN single point of a reference in our DFT code, 2 runs (2 atoms): 6 to 11 s each on 8 vCPUs (AMD EPYC).", "G₀W₀ of the host in our DFT code (40 atoms): 17 s on 16 vCPUs (AMD EPYC).", "G₀W₀ of a doped supercell in our DFT code, 2 runs (80 atoms): 95 to 267 s each on 16 vCPUs (Intel Xeon)."]}